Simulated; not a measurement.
{"series": "Mo on In's site in different crystals, at a charge of +1, as a scatterer of heat", "what_changes": "the host, in order of its own conductivity", "about": "These values are gathered from the members' own records, and the series may have further members that aren't given here. A pair of members is compared in the methods that have both. The methods disagree on it if two put it in opposite orders, each by more than any stated margin, and it's otherwise too close to tell if one is within that margin. Signs are counted likewise. A percentage is null where the mean size is within the margin. Agreement between methods doesn't show that they're right.", "quantities": [{"quantity": "the thermal resistivity that 1e20 defects per cm³ add at 300 K, in m K/kW", "methods_and_checks": ["Each value is from VASP's force constants in that method, our T-matrix for one defect, and phono3py's Boltzmann equation, with our own sum over the three lowest branches. HSE06 and PBEsol take part of their force constants from r²SCAN, so the three aren't independent. Scattering by free carriers is left out, and for dopants that give them the measured added resistivity is typically four times r²SCAN's. For other impurities r²SCAN's is typically off by a factor of 1.6, either way. Both missed our pass mark of 1.5. Defects nearly always lower the conductivity, so the tally of signs says little here."], "members": [{"member": "InAs", "r²SCAN": 11.4, "HSE06": 10.0, "PBEsol": 17.5}, {"member": "InP", "r²SCAN": 11.6, "HSE06": 10.7, "PBEsol": 15.8}], "agreement": {"all methods": {"on_each_member's_sign": {"agree": 2, "disagree": 0}, "on_each_pair's_order": {"agree": 0, "disagree": 1}}, "HSE06 against r²SCAN": {"on_each_member's_sign": {"agree": 2, "disagree": 0}, "on_each_pair's_order": {"agree": 1, "disagree": 0}, "mean_difference": -1.15, "mean_absolute_difference_as_percent_of_the_mean_size": 10.0, "mean_absolute_difference_in_changes_between_members_as_percent_of_their_mean_size": 250.0}, "PBEsol against r²SCAN": {"on_each_member's_sign": {"agree": 2, "disagree": 0}, "on_each_pair's_order": {"agree": 0, "disagree": 1}, "mean_difference": 5.15, "mean_absolute_difference_as_percent_of_the_mean_size": 44.8, "mean_absolute_difference_in_changes_between_members_as_percent_of_their_mean_size": 950.0}}}, {"quantity": "the fall in the conductivity, as a mean over directions, at 300 K with 1e20 defects per cm³, in per cent", "methods_and_checks": ["Each value is from VASP's force constants in that method, our T-matrix for one defect, and phono3py's Boltzmann equation, with our own sum over the three lowest branches. HSE06 and PBEsol take part of their force constants from r²SCAN, so the three aren't independent. Scattering by free carriers is left out, and for dopants that give them the measured added resistivity is typically four times r²SCAN's. For other impurities r²SCAN's is typically off by a factor of 1.6, either way. Both missed our pass mark of 1.5. Defects nearly always lower the conductivity, so the tally of signs says little here."], "members": [{"member": "InAs", "r²SCAN": 22.4, "HSE06": 22.2, "PBEsol": 27.4}, {"member": "InP", "r²SCAN": 42.5, "HSE06": 43.0, "PBEsol": 45.3}], "agreement": {"margin": 1.0, "all methods": {"on_each_member's_sign": {"agree": 2, "disagree": 0}, "on_each_pair's_order": {"agree": 1, "disagree": 0}}, "HSE06 against r²SCAN": {"on_each_member's_sign": {"agree": 2, "disagree": 0}, "on_each_pair's_order": {"agree": 1, "disagree": 0}, "mean_difference": 0.15, "mean_absolute_difference_as_percent_of_the_mean_size": 1.1, "mean_absolute_difference_in_changes_between_members_as_percent_of_their_mean_size": 3.5}, "PBEsol against r²SCAN": {"on_each_member's_sign": {"agree": 2, "disagree": 0}, "on_each_pair's_order": {"agree": 1, "disagree": 0}, "mean_difference": 3.9, "mean_absolute_difference_as_percent_of_the_mean_size": 12.0, "mean_absolute_difference_in_changes_between_members_as_percent_of_their_mean_size": 10.9}}}, {"quantity": "the guest's mean stiffness against being moved alone, as a change in per cent from that of the atom that it replaces", "methods_and_checks": ["Each value is from VASP's force constants in that method, our T-matrix for one defect, and phono3py's Boltzmann equation, with our own sum over the three lowest branches. HSE06 and PBEsol take part of their force constants from r²SCAN, so the three aren't independent. Scattering by free carriers is left out, and for dopants that give them the measured added resistivity is typically four times r²SCAN's. For other impurities r²SCAN's is typically off by a factor of 1.6, either way. Both missed our pass mark of 1.5."], "members": [{"member": "InAs", "r²SCAN": 65.0, "HSE06": 56.0, "PBEsol": 80.0}, {"member": "InP", "r²SCAN": 67.0, "HSE06": 59.0, "PBEsol": 80.0}], "agreement": {"margin": 2.0, "all methods": {"on_each_member's_sign": {"agree": 2, "disagree": 0}, "on_each_pair's_order": {"agree": 0, "disagree": 0, "too_close_to_tell": 1}}, "HSE06 against r²SCAN": {"on_each_member's_sign": {"agree": 2, "disagree": 0}, "on_each_pair's_order": {"agree": 0, "disagree": 0, "too_close_to_tell": 1}, "mean_difference": -8.5, "mean_absolute_difference_as_percent_of_the_mean_size": 12.9, "mean_absolute_difference_in_changes_between_members_as_percent_of_their_mean_size": null}, "PBEsol against r²SCAN": {"on_each_member's_sign": {"agree": 2, "disagree": 0}, "on_each_pair's_order": {"agree": 0, "disagree": 0, "too_close_to_tell": 1}, "mean_difference": 14.0, "mean_absolute_difference_as_percent_of_the_mean_size": 21.2, "mean_absolute_difference_in_changes_between_members_as_percent_of_their_mean_size": null}}}]}